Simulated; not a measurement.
{"formula": "NaP2", "space_group": "C2/m", "property": "effective masses", "method": {"name": "r²SCAN without spin–orbit coupling or phonons, as the bare bands' conductivity masses, averaged over each edge's carriers at 300 K", "program": "The DFT code and BoltzTraP2 26.3.1", "known_error": "In our tests against HSE06 with spin–orbit coupling, r²SCAN's mean masses were 8% off for the electrons of 12 semiconductors and 13% off for the holes of nine, which were mostly too light."}, "notes": ["A carrier's mass is the harmonic mean over directions.", "The distance to the next band is the least at one k-point, among the states within 0.1 eV of the edge.", "Coordinates of k are in the reciprocal axes of the conventional cell."], "values": {"electron_mass_mₑ": 0.42, "electron_masses_by_direction_mₑ": {"at 30° from [101]": 0.3, "along b": 0.37, "at 10° from [10−1]": 0.94}, "electron_density_of_states_mass_mₑ": 0.72, "effective_density_of_conduction_states_at_300_K_per_cm3": 1.5e+19, "conduction_bottom_at": "near k = (0, 0.36, 0)", "distance_to_the_next_conduction_band_eV": 0.54, "hole_mass_mₑ": 0.61, "hole_masses_by_direction_mₑ": {"at 12° from the normal to the ab plane": 0.51, "at 12° from a": 0.56, "along b": 0.86}, "hole_density_of_states_mass_mₑ": 0.92, "effective_density_of_valence_states_at_300_K_per_cm3": 2.2e+19, "valence_top_at": "near k = (0.99, 0.08, 0)", "distance_to_the_next_valence_band_eV": 1.45}, "structure": {"cell": {"a": 12.906, "b": 3.334, "c": 6.016, "beta": 99.01}, "sites": [["Na", "4i", 0.1658, 0, 0.2309], ["P", "4i", 0.135, 0, 0.734], ["P", "4i", 0.4781, 0, 0.3132]], "relaxed_in": "r²SCAN", "starting_structure": "a calculated one from the Open Quantum Materials Database"}, "ground_state": {"method": "r²SCAN", "program": "dft", "energy_above_hull_meV_per_atom": 15, "magnetic_order": "none"}, "notes_on_the_results": {"notes": ["The remaining notes are on the crystal's structure and ground state.", "At its size, the gap in r²SCAN is typically 20 to 40% too narrow, by our tests, and can be under half the real one."]}, "run_times": {"this_property": ["r²SCAN single point with band energies, 4 runs (6 atoms, 80 k-points): from 4 s (bands at 1 k-point) to 18 s (bands at 290 k-points) on 4 vCPUs, summing to 37 s.", "r²SCAN single point with band energies, 2 runs (6 atoms, 80 k-points, bands at 320 k-points): 5 to 7 s each on 16 vCPUs (AMD EPYC).", "BoltzTraP2, band interpolation and Boltzmann transport (6 atoms, 2 bands, 623 irreducible k-points): 11 s on 4 vCPUs (AMD EPYC).", "Together these used 6.4 vCPU-minutes."]}}